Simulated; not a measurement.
{"material": "amorphous SiO₂/largely crystalline HfO₂ with an oxide layer of 75% Ca and 25% V", "family": "dipole layers between amorphous silica and largely crystalline hafnia", "design": {"dopant": "Ca", "codopant": "V", "share": 25}, "added_cations_1e14_per_cm2": {"Ca": 5.44, "V": 1.81}, "method": "Learned potentials made this structure. NEP89 quenched the two films, and PET-MAD relaxed them, and then, with every mass set to 25 u, melted the middle of the stack at 5000 K, held it at 3200 K for 4.5 ps, cooled it to 1400 K in 9 ps and then to 100 K, and relaxed it. r²SCAN at 500 eV (PAW, Γ point, dipole correction) then relaxed it for up to 12 steps, towards 0.12 eV/Å. Atoms tagged 0 stayed where the potentials put them, and those tagged 2 moved as one body. The undoped stacks' and crystalline oxides' values were calculated beforehand in the DFT code, with the same PAW files. A threshold shift is the vacuum step of a blank, which is the same stack with a layer of HfO₂, less this stack's.", "check_against_measurements": "This method missed its check: for six elements, differences between mean shifts were 0.32 V off, where 0.25 was allowed and predicting no change gives 0.44. That supports a large change's direction, and not its size. The other quantities are unchecked. No measured shift was compared for Ca. No measured shift was compared for V.", "limits": "There is no silicon channel, gate metal or fixed charge, and the layer was put at the interface by hand. The potentials have no explicit long-range electrostatics. PET-MAD's energies favour large dipoles more than r²SCAN's do, so it probably exaggerates differences between layers. The slab's free faces can set its gap. The melt's height is fixed by an assumed volume for each oxide, which the added thickness mostly repeats.", "note": "This is one small glass. Its step scatters from glass to glass by 0.6 to 1.2 V, depending on the layer, so only the mean of many is a prediction. A state's shares are as the DFT code divides it among the atoms, and another division would give other shares.", "zero_of_the_shifts": "The blank only adds HfO₂ to HfO₂, which should shift nothing, yet its vacuum step lies 0.26 ± 0.05 V from that of the stack with no layer, for an unknown cause. So the zero of these shifts is unsure by about that much, and those from the blank were mostly more negative than the measured ones.", "threshold_shift_of_all_cells_V": {"mean": -0.585, "standard_error": 0.078, "cells": 127, "mean_from_the_stack_with_no_layer": -0.326}, "r2SCAN": {"vacuum_step_hafnia_less_silica_eV": 0.028, "slab_gap_eV": 2.545, "highest_filled_state_shares": {"Si": 0.0, "O": 0.95, "Hf": 0.05, "Ca": 0.0, "V": 0.0}, "lowest_empty_state_shares": {"Si": 0.0, "O": 0.28, "Hf": 0.02, "Ca": 0.01, "V": 0.69}, "threshold_shift_V": -1.555, "largest_force_left_eV_per_angstrom": 0.118, "dopants": {"Ca": {"effective_coordination_number": 4.87, "oxygen_bond_angstrom": 2.324, "share_of_its_oxygens_on_Si": 0.48, "share_of_its_oxygens_on_Hf": 0.48}, "V": {"effective_coordination_number": 3.81, "oxygen_bond_angstrom": 1.716, "share_of_its_oxygens_on_Si": 0.0, "share_of_its_oxygens_on_Hf": 0.62}}, "Si_O_Si_bridges": 43, "oxygens_on_one_Si": 10, "O_O_bonds": 0}, "structure_from_the_learned_potentials": {"cell_angstrom": [10.5, 10.5, 29.0], "elements": "Si Si O O Si O Si O Si Si O O O O O O Si O O Si O O Si O O O O O Si O O O O Si O O Si Si O O Si O Si Si O O Si Si O O O O O O Si O O O O O O O Si O O Si O Si Si O O Si O O O Hf Hf O Hf Hf O Hf Hf O O O O O O Hf O O O O O O O O O Hf Hf O O O Hf Hf O O O Hf O O O O Hf O Hf O O Hf Hf O Hf Hf Hf Hf O O O O O Hf O Hf O O O O O Hf O O O Hf O O Ca O Ca V Ca Ca Ca O Ca O V O O O O O O", "tags": "1010111100011110001000011011000000011001111000111010100111000110000100011122122211121221221112212221211211121222212111221211212111222211212111221111111111111111111", "positions_angstrom": [[10.373, 4.915, 10.908], [3.743, 7.962, 6.268], [0.212, 6.521, 15.321], [6.683, 7.696, 8.163], [9.406, 7.427, 15.021], [1.278, 7.947, 9.544], [5.885, 9.579, 12.285], [2.704, 5.601, 9.316], [7.82, 4.75, 7.321], [2.595, 2.684, 7.598], [5.491, 1.182, 6.435], [0.515, 1.217, 11.033], [6.15, 6.106, 13.092], [7.432, 9.077, 12.497], [5.844, 10.097, 10.719], [7.615, 5.301, 8.84], [2.109, 6.927, 8.578], [10.08, 1.79, 8.434], [3.713, 6.067, 11.973], [6.416, 6.373, 9.048], [4.412, 10.348, 8.397], [3.906, 3.559, 7.917], [4.159, 0.345, 6.86], [10.004, 9.811, 12.532], [4.902, 8.279, 12.37], [9.396, 4.462, 7.158], [3.325, 3.451, 12.366], [5.495, 0.068, 13.475], [6.806, 7.455, 6.552], [1.114, 6.364, 7.446], [6.284, 1.548, 8.931], [2.072, 2.208, 9.034], [2.573, 7.153, 5.416], [4.028, 4.717, 9.038], [5.128, 5.672, 8.385], [10.447, 3.536, 10.061], [10.156, 7.643, 9.554], [6.64, 1.864, 7.366], [7.368, 5.939, 6.296], [1.254, 5.083, 11.732], [10.177, 0.935, 12.462], [9.034, 4.727, 11.749], [8.959, 8.631, 12.265], [9.496, 8.738, 6.623], [3.752, 9.564, 5.968], [1.523, 3.654, 6.924], [4.59, 2.93, 11.467], [0.588, 2.117, 9.684], [4.733, 4.098, 10.331], [0.493, 5.216, 5.228], [6.051, 6.712, 10.569], [6.892, 3.44, 7.088], [0.439, 1.155, 13.892], [9.544, 8.254, 8.185], [1.056, 6.641, 5.854], [10.169, 6.046, 9.765], [9.219, 8.208, 10.729], [8.748, 1.674, 12.379], [3.296, 7.754, 7.833], [2.926, 1.389, 6.707], [8.011, 1.134, 6.968], [9.308, 7.426, 13.312], [2.663, 4.95, 12.546], [10.473, 7.84, 5.671], [5.292, 7.533, 5.936], [9.605, 1.288, 6.94], [10.063, 10.273, 6.558], [5.133, 0.598, 9.681], [0.107, 3.94, 6.22], [7.954, 8.522, 6.081], [10.096, 2.412, 5.832], [5.214, 6.717, 11.98], [0.998, 9.775, 20.016], [3.016, 8.052, 18.726], [1.972, 4.105, 21.955], [8.692, 0.604, 23.337], [10.488, 0.21, 15.634], [4.691, 7.61, 21.761], [3.445, 0.606, 23.346], [6.106, 2.356, 22.236], [3.604, 10.444, 18.07], [4.698, 8.434, 17.684], [1.715, 9.554, 18.144], [9.943, 4.108, 21.75], [0.238, 2.43, 20.037], [9.942, 0.607, 21.754], [4.741, 2.359, 23.713], [5.788, 9.577, 19.835], [4.691, 0.61, 21.758], [0.859, 5.856, 22.236], [8.05, 6.705, 15.456], [5.061, 4.79, 15.222], [8.724, 1.383, 15.918], [9.94, 7.607, 21.751], [1.972, 7.608, 21.956], [4.171, 8.411, 15.79], [9.99, 2.359, 23.71], [7.55, 9.357, 23.76], [7.549, 5.852, 23.765], [7.361, 9.67, 18.637], [6.106, 9.356, 22.238], [5.339, 2.13, 15.667], [8.644, 5.64, 19.703], [2.299, 2.356, 23.772], [9.548, 7.494, 19.651], [9.913, 0.631, 19.625], [0.766, 4.687, 17.889], [2.3, 9.357, 23.771], [8.192, 0.942, 18.724], [3.444, 7.606, 23.348], [7.221, 0.606, 21.945], [4.691, 4.114, 21.761], [1.971, 0.606, 21.958], [6.114, 9.757, 17.084], [0.859, 2.356, 22.24], [5.856, 2.256, 20.095], [7.046, 5.649, 18.383], [6.03, 5.512, 20.021], [9.991, 9.352, 23.711], [8.695, 7.603, 23.337], [10.065, 4.228, 19.434], [7.548, 2.354, 23.759], [4.486, 0.866, 19.729], [1.955, 6.32, 18.582], [0.858, 9.355, 22.239], [1.457, 4.758, 15.881], [7.222, 4.106, 21.946], [2.956, 3.42, 16.286], [7.904, 7.633, 18.42], [10.329, 3.496, 15.651], [7.218, 7.604, 21.953], [3.444, 4.106, 23.347], [9.99, 5.854, 23.708], [8.694, 4.104, 23.336], [0.58, 5.929, 20.13], [2.537, 6.227, 16.672], [4.741, 5.857, 23.722], [3.221, 5.343, 19.614], [2.298, 5.857, 23.767], [4.557, 3.978, 19.681], [0.441, 7.838, 18.225], [8.551, 3.894, 17.845], [4.743, 9.359, 23.717], [6.104, 5.854, 22.244], [1.738, 9.743, 15.986], [0.235, 0.458, 17.706], [2.207, 7.677, 14.983], [9.565, 9.001, 15.414], [7.873, 3.011, 10.812], [4.692, 3.594, 16.251], [4.288, 0.161, 15.55], [5.832, 6.947, 15.165], [8.085, 5.296, 13.591], [7.709, 3.683, 15.144], [6.956, 1.736, 13.978], [4.224, 1.57, 10.611], [8.8, 3.086, 16.239], [5.505, 4.054, 17.816], [5.667, 6.762, 17.448], [8.892, 9.346, 20.019], [6.034, 2.82, 12.151], [2.311, 5.289, 14.074], [3.309, 2.384, 19.584]]}, "structure_after_r2SCAN": {"cell_angstrom": [10.5, 10.5, 29.0], "elements": "Si Si O O Si O Si O Si Si O O O O O O Si O O Si O O Si O O O O O Si O O O O Si O O Si Si O O Si O Si Si O O Si Si O O O O O O Si O O O O O O O Si O O Si O Si Si O O Si O O O Hf Hf O Hf Hf O Hf Hf O O O O O O Hf O O O O O O O O O Hf Hf O O O Hf Hf O O O Hf O O O O Hf O Hf O O Hf Hf O Hf Hf Hf Hf O O O O O Hf O Hf O O O O O Hf O O O Hf O O Ca O Ca V Ca Ca Ca O Ca O V O O O O O O", "tags": "1010111100011110001000011011000000011001111000111010100111000110000100011122122211121221221112212221211211121222212111221211212111222211212111221111111111111111111", "positions_angstrom": [[10.478, 4.99, 10.894], [3.743, 7.962, 6.268], [0.292, 6.857, 15.247], [6.683, 7.696, 8.163], [9.429, 7.704, 15.12], [1.313, 7.975, 9.532], [5.907, 9.649, 12.263], [2.711, 5.603, 9.292], [7.82, 4.75, 7.321], [2.595, 2.684, 7.598], [5.491, 1.182, 6.435], [0.501, 1.304, 10.998], [6.535, 6.07, 13.026], [7.513, 9.4, 12.435], [5.746, 9.999, 10.663], [7.615, 5.301, 8.84], [2.109, 6.927, 8.578], [10.08, 1.79, 8.434], [3.952, 6.042, 12.003], [6.416, 6.373, 9.048], [4.412, 10.348, 8.397], [3.906, 3.559, 7.917], [4.159, 0.345, 6.86], [10.051, 10.059, 12.775], [5.154, 8.215, 12.543], [9.396, 4.462, 7.158], [3.351, 3.476, 12.365], [5.412, 0.215, 13.326], [6.806, 7.455, 6.552], [1.114, 6.364, 7.446], [6.284, 1.548, 8.931], [2.072, 2.208, 9.034], [2.573, 7.153, 5.416], [4.028, 4.717, 9.038], [5.128, 5.672, 8.385], [10.48, 3.652, 9.963], [10.184, 7.756, 9.597], [6.64, 1.864, 7.366], [7.368, 5.939, 6.296], [1.446, 5.17, 11.53], [10.213, 1.184, 12.457], [9.246, 4.773, 11.87], [9.029, 8.88, 12.338], [9.496, 8.738, 6.623], [3.752, 9.564, 5.968], [1.523, 3.654, 6.924], [4.609, 2.934, 11.466], [0.576, 2.193, 9.657], [4.749, 4.087, 10.309], [0.493, 5.216, 5.228], [6.143, 6.754, 10.56], [6.892, 3.44, 7.088], [0.577, 1.565, 13.776], [9.544, 8.254, 8.185], [1.056, 6.641, 5.854], [10.097, 6.172, 9.845], [9.428, 8.498, 10.81], [8.765, 1.859, 12.344], [3.296, 7.754, 7.833], [2.926, 1.389, 6.707], [8.011, 1.134, 6.968], [9.225, 7.678, 13.41], [2.766, 5.015, 12.482], [10.473, 7.84, 5.671], [5.292, 7.533, 5.936], [9.605, 1.288, 6.94], [10.063, 10.273, 6.558], [5.128, 0.601, 9.676], [0.107, 3.94, 6.22], [7.954, 8.522, 6.081], [10.096, 2.412, 5.832], [5.461, 6.668, 12.037], [1.18, 10.249, 19.709], [3.197, 8.473, 18.373], [2.178, 4.628, 21.642], [8.897, 1.126, 23.024], [10.544, 0.456, 15.422], [4.896, 8.132, 21.449], [3.651, 1.129, 23.034], [6.312, 2.878, 21.924], [3.756, 10.9, 17.759], [4.922, 8.949, 17.422], [1.899, 9.971, 17.854], [10.148, 4.631, 21.438], [0.425, 2.93, 19.748], [10.147, 1.13, 21.442], [4.947, 2.882, 23.4], [5.985, 10.119, 19.423], [4.896, 1.132, 21.446], [1.064, 6.379, 21.924], [8.158, 6.839, 15.637], [4.868, 5.158, 14.888], [8.84, 1.652, 15.64], [10.145, 8.13, 21.439], [2.177, 8.131, 21.644], [4.288, 8.791, 15.567], [10.195, 2.881, 23.398], [7.755, 9.88, 23.448], [7.754, 6.374, 23.453], [7.571, 10.241, 18.234], [6.311, 9.879, 21.926], [5.24, 2.46, 15.355], [8.814, 6.236, 19.408], [2.504, 2.879, 23.459], [9.727, 8.053, 19.362], [10.127, 1.148, 19.307], [0.86, 5.081, 17.7], [2.505, 9.879, 23.458], [8.455, 1.535, 18.303], [3.649, 8.129, 23.036], [7.426, 1.128, 21.632], [4.897, 4.636, 21.448], [2.176, 1.129, 21.646], [6.326, 10.239, 16.692], [1.064, 2.878, 21.928], [6.047, 2.757, 19.774], [7.292, 6.204, 18.023], [6.242, 5.991, 19.66], [10.196, 9.875, 23.398], [8.9, 8.125, 23.025], [10.162, 4.732, 19.246], [7.753, 2.876, 23.447], [4.653, 1.39, 19.429], [2.122, 6.751, 18.308], [1.063, 9.878, 21.927], [1.45, 5.024, 15.75], [7.427, 4.629, 21.634], [2.93, 3.668, 16.092], [8.071, 8.201, 18.124], [10.089, 4.039, 15.412], [7.423, 8.127, 21.64], [3.649, 4.628, 23.035], [10.195, 6.376, 23.395], [8.9, 4.626, 23.023], [0.74, 6.444, 19.843], [2.654, 6.471, 16.407], [4.946, 6.38, 23.41], [3.394, 5.828, 19.359], [2.503, 6.379, 23.455], [4.771, 4.498, 19.36], [0.617, 8.293, 17.926], [8.636, 4.319, 17.737], [4.948, 9.881, 23.404], [6.309, 6.376, 21.931], [1.824, 10.016, 15.678], [0.444, 0.905, 17.379], [2.366, 7.911, 14.782], [9.49, 9.272, 15.511], [7.86, 3.277, 10.899], [4.657, 3.949, 15.96], [4.073, 0.548, 15.244], [5.917, 7.223, 14.956], [8.501, 5.347, 13.824], [7.518, 3.847, 15.256], [6.979, 1.784, 13.992], [4.231, 1.574, 10.613], [8.751, 3.327, 16.214], [5.548, 4.484, 17.43], [5.799, 7.228, 17.19], [9.049, 9.923, 19.681], [6.051, 2.846, 12.132], [2.227, 5.468, 13.907], [3.499, 2.903, 19.263]]}, "run_times": ["melt and quench of 2 cells with the learned potential PET-MAD, 64 runs (163 atoms): 2,409 to 5,309 s each on 4 vCPUs (AMD EPYC, Intel Xeon).", "r²SCAN relaxation, 127 runs (163 atoms): 123 to 1,104 s each on 16 vCPUs (AMD EPYC, Intel Xeon).", "HSE06 single point, 4 runs (163 atoms): 705 to 958 s each on 16 vCPUs (AMD EPYC, Intel Xeon)."]}